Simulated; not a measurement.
{"formula": "Rb2C2O4", "space_group": "P2_1/c", "property": "relaxed structure and formation energy", "method": {"name": "r²SCAN", "program": "dft", "known_error": "On oxides and halides in our tests, it missed measured formation enthalpies by 0.07 eV per atom and volumes by 1% on average. Its competing phases and elements may have used one too. Put on one zero, their energies agreed within 0.13 meV per atom in nine of ten, but about one magnetic run in fifty ended in another state."}, "notes": ["A learned potential took the relaxation's first steps, and DFT finished it. No distortion of lower symmetry was looked for, except any that an order of spins or orbitals brings, so the crystal may be unstable against one.", "The hull is built from a list of measured and predicted phases of these elements, in the same method. Most of those were relaxed by a learned potential and then loosely by DFT, which in a few left the potential's cell as it was.", "A label such as Rb1 counts that element's sites, in the structure's order.", "The formation energy is relative to bcc Rb, graphite and O₂ molecules.", "The relaxed crystal is itself among the listed phases, one from the Materials Project.", "The gap in r²SCAN is typically 20 to 30% too narrow, by our tests."], "values": {"formation_energy_eV_per_atom": -1.663, "energy_above_hull_meV_per_atom": 31, "cohesive_energy_eV_per_atom": 5.17, "band_gap_eV": 4.78, "gap_is_direct": false, "least_direct_gap_eV": 4.83, "density_g_per_cm3": 3.21, "volume_Å3_per_atom": 16.73, "magnetic_order": "none", "dimensions_of_bonding": 3, "is_polar": false, "nearest_neighbours_Å": {"C–O": 1.26, "Rb–O": 2.84}, "neighbours": {"Rb1": "9 O at 2.89 to 3.47 Å", "Rb2": "10 O at 2.84 to 3.59 Å and 4 C at 3.20 to 3.38 Å [1 more C at 3.69 Å]", "C1": "2 O at 1.26 Å (126° apart), 1 C at 1.53 Å and 1 Rb at 3.20 Å", "C2": "2 O at 1.26 Å (127° apart) and 1 C at 1.53 Å", "O1": "1 C at 1.26 Å and 5 Rb (4 at 2.89 to 3.13 and 1 at 3.59 Å)", "O2 and O3": "1 C at 1.26 Å and 5 Rb at 2.84 to 3.52 Å", "O4": "1 C at 1.26 Å and 4 Rb at 2.91 to 3.07 Å"}, "shortest_distances_of_other_pairs_Å": {"Rb–Rb": 3.88}, "lowest_mixture_of_other_formulas": [{"formula": "Rb2C2O5", "space_group": "P2_1", "share_of_atoms": 0.562, "formation_energy_eV_per_atom": -1.755, "structure_is_from": "our own calculations"}, {"formula": "Rb2CO3", "space_group": "P2_1/c", "share_of_atoms": 0.375, "formation_energy_eV_per_atom": -1.885, "structure_is_from": "the Materials Project"}, {"formula": "C", "share_of_atoms": 0.062}], "energy_above_that_mixture_meV_per_atom": 31}, "measured": ["Measured: volume 16.82 Å³/atom (diffraction)."], "structure": {"cell": {"a": 6.292, "b": 10.405, "c": 8.268, "beta": 98.48}, "sites": [["Rb", "4e", 0.2137, 0.2026, 0.0214], ["Rb", "4e", 0.2675, 0.5844, 0.1642], ["C", "4e", 0.1889, 0.5561, 0.775], ["C", "4e", 0.333, 0.6089, 0.6572], ["O", "4e", 0.0395, 0.6282, 0.8061], ["O", "4e", 0.2328, 0.054, 0.3354], ["O", "4e", 0.2666, 0.6015, 0.5065], ["O", "4e", 0.493, 0.1588, 0.7766]], "relaxed_in": "r²SCAN", "before_relaxation": {"source": "a calculated one from the Materials Project", "space_group": "P2_1/c", "cell": {"a": 6.275, "b": 10.393, "c": 8.24, "beta": 98.53}, "sites": [["Rb", "4e", 0.2146, 0.2025, 0.0204], ["Rb", "4e", 0.2688, 0.5854, 0.1628], ["C", "4e", 0.1868, 0.5554, 0.7744], ["C", "4e", 0.3323, 0.6081, 0.6573], ["O", "4e", 0.0372, 0.6284, 0.8062], ["O", "4e", 0.2295, 0.0557, 0.3345], ["O", "4e", 0.268, 0.5997, 0.5051], ["O", "4e", 0.4939, 0.1592, 0.7746]]}}, "notes_on_the_results": {"notes": ["Another structure of this formula, one from the Materials Project in space group Pbam, lies 2 meV per atom below the crystal, which counts as a tie, and its volume is about 4% smaller.", "No moments survive from a start with parallel spins.", "The band gap is indirect, from a point near k = (0.47, 0, −0.27) to Γ. The least direct gap lies at Γ. Here k is in the reciprocal axes of the conventional cell."]}, "run_times": {"relaxation_and_ground_state": ["The learned potential PET-MAD, first guess at the structure, which DFT may not use (32 atoms): 11 s on 4 vCPUs (Intel Xeon).", "r²SCAN single point, 2 runs (32 atoms): 9 s (20 k-points, spin-polarised) and 17 s (72 k-points) on 16 vCPUs (AMD EPYC).", "r²SCAN relaxation (32 atoms, 20 k-points, 6 steps): 14 s on 16 vCPUs (AMD EPYC).", "r²SCAN single point with band energies, 2 runs (32 atoms, 20 k-points): 11 s (bands at 16 k-points) and 24 s (bands at 79 k-points) on 16 vCPUs (AMD EPYC).", "Together these used 21 vCPU-minutes."]}}